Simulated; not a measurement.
{"formula": "WAl14", "space_group": "P4_2/mnm", "property": "relaxed structure and formation energy", "method": {"name": "r²SCAN", "program": "dft", "known_error": "On alloys and other crystals with few anions or none in our tests, it missed measured formation enthalpies by 0.05 eV per atom and volumes by 1.5% on average. Its competing phases and elements may have used any of our builds. Put on one zero, their energies agreed within 0.13 meV per atom in nine of ten, but about one magnetic run in fifty ended in another state."}, "notes": ["A learned potential took the relaxation's first steps, and DFT finished it. No distortion of lower symmetry was looked for, except any that an order of spins or orbitals brings, so the crystal may be unstable against one.", "The values with spin–orbit coupling rest on a further run, with no atom moved. All the others leave it out.", "The hull is built from a list of measured and predicted phases of these elements, in the same method. Most of those were relaxed by a learned potential and then loosely by DFT, which in a few left the potential's cell as it was.", "In our tests the cohesive energies of 22 transition metals missed by 0.4 eV per atom on average, and a compound carries its elements' errors in proportion.", "The states at the Fermi level are averaged over about 0.1 eV.", "A label such as Al1 counts that element's sites, in the structure's order.", "The formation energy is relative to bcc W and fcc Al.", "Our list of phases has no other structure of this formula, so none was compared."], "values": {"formation_energy_eV_per_atom": 0.031, "energy_above_hull_meV_per_atom": 103, "cohesive_energy_eV_per_atom": 3.85, "band_gap_eV": 0.0, "states_at_fermi_level_per_eV_per_atom": 0.42, "unenhanced_sommerfeld_coefficient_mJ_per_K2_per_mol_of_atoms": 1.0, "density_g_per_cm3": 3.89, "volume_Å3_per_atom": 15.98, "magnetic_order": "none", "formation_energy_with_spin_orbit_eV_per_atom": 0.035, "band_gap_with_spin_orbit_eV": 0.0, "states_at_fermi_level_with_spin_orbit_per_eV_per_atom": 0.42, "dimensions_of_bonding": 3, "is_polar": false, "nearest_neighbours_Å": {"Al–Al": 2.57, "W–Al": 2.66}, "neighbours": {"W": "12 Al (4 at 2.66, 4 at 2.70 and 4 at 2.90 Å) [icosahedron]", "Al1": "11 Al at 2.63 to 3.07 Å and 2 W at 2.90 Å", "Al2": "11 Al at 2.64 to 3.07 Å and 1 W at 2.66 Å [icosahedron]", "Al3": "14 Al at 2.65 to 3.19 Å", "Al4": "12 Al at 2.57 to 3.11 Å and 1 W at 2.70 Å"}, "lowest_mixture_of_other_formulas": [{"formula": "Al", "share_of_atoms": 0.6}, {"formula": "WAl5", "space_group": "P6_322", "share_of_atoms": 0.4, "formation_energy_eV_per_atom": -0.18, "structure_is_from": "the Materials Project"}], "energy_above_that_mixture_meV_per_atom": 103}, "structure": {"cell": {"a": 9.632, "c": 5.167}, "sites": [["W", "2a", 0, 0, 0], ["Al", "4f", 0.4035, 0.4035, 0], ["Al", "8i", 0.0726, 0.7337, 0], ["Al", "8i", 0.1302, 0.455, 0], ["Al", "8j", 0.1739, 0.1739, 0.2513]], "relaxed_in": "r²SCAN", "before_relaxation": {"source": "a calculated one from the Open Quantum Materials Database", "space_group": "P4_2/mnm", "cell": {"a": 9.73, "c": 5.225}, "sites": [["W", "2a", 0, 0, 0], ["Al", "4f", 0.4041, 0.4041, 0], ["Al", "8i", 0.0738, 0.7331, 0], ["Al", "8i", 0.1307, 0.4538, 0], ["Al", "8j", 0.1733, 0.1733, 0.2515]]}}, "notes_on_the_results": {"notes": ["No lower state came from starting with parallel or opposed spins."]}, "run_times": {"relaxation_and_ground_state": ["The learned potential PET-MAD, first guess at the structure, which DFT may not use (30 atoms): 12 s on 4 vCPUs (AMD EPYC).", "r²SCAN single point, 3 runs (30 atoms): from 25 s (64 k-points, light settings) to 38 s (24 k-points, spin-polarised) on 4 vCPUs (Intel Xeon), summing to 90 s.", "r²SCAN single point, 6 runs: from 9 s (30 atoms, 72 k-points, spin-polarised, light settings) to 27 s (60 atoms, 32 k-points, spin-polarised, light settings) on 16 vCPUs, summing to 94 s.", "r²SCAN relaxation (30 atoms, 80 k-points, 6 steps): 8 s on 16 vCPUs (AMD EPYC).", "r²SCAN single point with band energies (30 atoms, 90 k-points, bands at 72 k-points): 21 s on 16 vCPUs (Intel Xeon).", "r²SCAN single point with density of states (30 atoms, 54 k-points, 432-point k-mesh for the density of states): 7 s on 16 vCPUs (AMD EPYC).", "r²SCAN+SOC single point with density of states (30 atoms, 54 k-points, 432-point k-mesh for the density of states): 33 s on 16 vCPUs (AMD EPYC).", "Together these used 50 vCPU-minutes."]}}